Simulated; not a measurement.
{"formula": "ScAg2Zn6", "space_group": "Immm", "property": "plasma frequency and Fermi velocity", "method": {"name": "r²SCAN", "program": "The DFT code and BoltzTraP2 26.3.1", "known_error": "In our tests on 28 metals, its plasma frequencies missed the measured ones by 13% in the median and were mostly too high, most of all in the magnets Fe and FeSn, at 1.7 and 2.6 times the measured."}, "notes": ["BoltzTraP2 interpolated the bands from 639 irreducible k-points. The sums over the Fermi surface are at 300 K, without spin–orbit coupling. The plasma frequency is Drude's, unscreened. All electrons are taken to have one mean free path λ, which isn't calculated. Correlations that make electrons heavier are left out."], "values": {"plasma_frequency_eV": 5.17, "rms_fermi_velocity_1e5_m_per_s": 6.78, "resistivity_times_mean_free_path_1e-16_ohm_m2": 13.5, "lowest_plasma_frequency_eV": 4.85, "highest_plasma_frequency_eV": 5.59, "resistivity_times_mean_free_path_along_best_axis_1e-16_ohm_m2": 11.9, "resistivity_times_mean_free_path_along_worst_axis_1e-16_ohm_m2": 14.7}, "structure": {"cell": {"a": 3.018, "b": 7.395, "c": 13.044}, "sites": [["Sc", "2a", 0, 0, 0], ["Ag", "4j", 0.5, 0, 0.3544], ["Zn", "4h", 0, 0.1723, 0.5], ["Zn", "8l", 0, 0.3224, 0.3259]], "relaxed_in": "r²SCAN", "starting_structure": "a calculated one from the Alexandria database"}, "ground_state": {"method": "r²SCAN", "program": "dft", "energy_above_hull_meV_per_atom": 86, "magnetic_order": "none"}, "notes_on_the_results": {"notes": ["The plasma frequency is 5.59 eV along a, 5.04 along c and 4.85 along b, with a root mean square of 5.17. On their own k-mesh, these sums have 0.36 states per eV and atom at the Fermi level.", "The resistivity times λ is 11.9 × 10⁻¹⁶ Ω m² along a, 14.3 along c and 14.7 along b, with a harmonic mean of 13.5."]}, "run_times": {"this_property": ["r²SCAN single point with band energies (9 atoms, 320 k-points, bands at 98 k-points): 22 s on 4 vCPUs (AMD EPYC).", "r²SCAN single point with band energies, 4 runs (9 atoms, 320 k-points): from 11 s (bands at 250 k-points) to 16 s (bands at 639 k-points) on 16 vCPUs (AMD EPYC), summing to 53 s.", "BoltzTraP2, band interpolation and Boltzmann transport, 3 runs (9 atoms, 5 bands): from 11 s (639 irreducible k-points) to 14 s (250 irreducible k-points) on 4 vCPUs (AMD EPYC), summing to 39 s.", "Together these used 18 vCPU-minutes."]}}